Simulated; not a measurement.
{"formula": "Ti2Ir9Zn", "space_group": "P4/mmm", "property": "Bader charges", "method": {"name": "r²SCAN, with Bader's analysis of the density", "program": "our DFT code", "known_error": "In our tests on over 100 crystals, our DFT code's and VASP's mean charges of an element differed by 0.01 e in the median, and by about 0.3 e at most, in perchlorates, where our DFT code's match a calculation with all the electrons."}, "notes": ["Sites are numbered by element in the order of the structure's list, and are given only where an element's atoms differ by 0.05 e or more.", "A Bader charge is not an oxidation state: in a salt it's usually smaller, and in an alloy it also counts how the atoms share the space.", "Our own script averages the atoms' charges, and gives any maximum of the density on a bond between two like atoms of a non-metal or metalloid to those atoms.", "Electrons between the atoms, as in an electride, count as an atom's unless the density has a maximum there.", "The values leave out spin–orbit coupling."], "structure": {"cell": {"a": 3.851, "c": 11.512}, "sites": [["Ti", "2g", 0, 0, 0.3297], ["Ir", "1c", 0.5, 0.5, 0], ["Ir", "2e", 0, 0.5, 0.5], ["Ir", "2h", 0.5, 0.5, 0.3344], ["Ir", "4i", 0, 0.5, 0.1676], ["Zn", "1a", 0, 0, 0]], "relaxed_in": "r²SCAN", "starting_structure": "a calculated one from the Alexandria database"}, "values": {"mean_charges_e": {"Ti": 1.64, "Ir": -0.44, "Zn": 0.71}, "charges_of_unlike_sites_e": {"Ir1": -0.31, "Ir2": -0.52, "Ir3": -0.5, "Ir4": -0.41}, "mean_basin_volumes_Å3": {"Ti": 8.2, "Ir": 16.1, "Zn": 9.4}}, "ground_state": {"method": "r²SCAN", "program": "our DFT code", "energy_above_hull_meV_per_atom": 55, "magnetic_order": "none"}, "run_times": {"this_property": ["Our DFT code, r²SCAN single point with Bader charges (12 atoms, 486 k-points): 77 s on 4 vCPUs (Intel Xeon)."]}}